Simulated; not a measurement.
{"formula": "CaRhSn", "space_group": "P4/nmm", "property": "orbital make-up of the electronic states", "method": {"name": "r²SCAN, with Löwdin's projections of the states", "program": "our DFT code", "known_error": "In our tests on 61 crystals, our DFT code and VASP agreed within 0.05 eV on a centre and 1 point on a share nine times in ten, but another choice of orbitals often changes a share by 10 to 60% of itself, and typically moves a centre by 0.1 eV, or by 0.3 for an early metal's d and 0.7 for a metal's p."}, "notes": ["Our DFT code projects the states on free atoms' orbitals, made orthogonal by Löwdin's method, and our own script averages over energy, so counts and shares are approximate.", "A shell's centre is the mean energy of the middle 80% of its filled states, over all its element's atoms, and its marks are the means around their 10% and 90% points. Its count includes its share of the bonds, so a formally empty shell has one too.", "Energies are from the Fermi level, and states are counted down to −12 eV, or −17 for Sn 5s and Sn 5p. A shell may have gaps between its marks, so its centre is a mean and needn't be a level. Weight in a distant band can pull a mark far out, and the centre too.", "Densities of states are of both spins, and are converged to about 5%, except beside narrow peaks and in dips. Those at the Fermi level are averaged over about 0.1 eV, so beside a steep edge they take in its tail.", "The rest of the states lies in shells that aren't named, such as most elements' outer s, or in no orbital, as between the atoms. Most metals' empty p shells aren't projected on, so their neighbours' counts and shares take in part of that weight.", "The empty d shell of Ca is projected on for the shares, and not for the counts.", "The d shell of Ca is wide enough to take in part of the neighbours' states, so its weight at the Fermi level can be too high.", "These states are calculated without spin–orbit coupling, which would split Sn 5p."], "caution": "The crystal's structure or ground state is in some doubt; see the notes after the results.", "values": {"filled_shells": {"Rh 4d": {"electrons_per_atom": 8.6, "centre_eV": -2.65, "lower_mark_eV": -4.1, "upper_mark_eV": -1.5}, "Sn 5s": {"electrons_per_atom": 1.5, "centre_eV": -7.9, "lower_mark_eV": -8.8, "upper_mark_eV": -3.9}, "Sn 5p": {"electrons_per_atom": 3.3, "centre_eV": -2.8, "lower_mark_eV": -4.4, "upper_mark_eV": -0.6}}, "states_at_the_fermi_level_per_eV_per_atom": 0.59, "mean_states_per_eV_per_atom_in_ranges_from_the_fermi_level": {"−1.5 to 0 eV": 0.4, "−0.3 to 0 eV": 0.54, "0 to 0.3 eV": 0.77, "0 to 1.5 eV": 0.63}, "shares_at_the_fermi_level_percent": {"Rh 4d": 34, "Sn 5p": 29, "Ca 3d": 26, "Sn 5s": 1, "the rest": 10}, "states_at_the_fermi_level_per_eV_per_atom_of_its_element": {"Ca 3d": 0.46, "Rh 4d": 0.6, "Sn 5s": 0.019, "Sn 5p": 0.51}}, "structure": {"origin_choice": 2, "cell": {"a": 4.447, "c": 7.047}, "sites": [["Ca", "2c", 0.25, 0.25, 0.3089], ["Rh", "2a", 0.75, 0.25, 0], ["Sn", "2c", 0.25, 0.25, 0.7901]], "relaxed_in": "r²SCAN", "starting_structure": "a calculated one from the Alexandria database"}, "ground_state": {"method": "r²SCAN", "program": "our DFT code", "energy_above_hull_meV_per_atom": 18, "magnetic_order": "none"}, "notes_on_the_results": {"notes": ["Within 1.5 eV of the Fermi level the density of states, per eV and atom and averaged over about 0.1 eV, is highest (0.95) at the lower end of that range. Within 1.5 eV of the Fermi level it is lowest (0.26) at −0.60 eV.", "The remaining notes are on the crystal's structure and ground state.", "The crystal lies 18 meV per atom above another structure of this formula, one from OQMD in space group Pnma."]}, "run_times": {"this_property": ["Our DFT code, r²SCAN single point with density of states, 2 runs (6 atoms, 320 k-points, 2,250-point k-mesh for the density of states): 31 to 34 s each on 4 vCPUs (AMD EPYC).", "Of these, the runs added for the analysis of the shells (methods run: r²SCAN) used 2.3 vCPU-minutes.", "Of these, the runs added for the analysis of the Fermi level (methods run: r²SCAN) used 2.1 vCPU-minutes.", "A calculation may also rest on runs that weren't added for it."]}}